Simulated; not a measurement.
{"series": "Cr through sheets with no defect", "what_changes": "the sheet", "about": "These values are gathered from the members' own records, and the series may have further members that aren't given here. A pair of members is compared in the methods that have both. The methods disagree on it if two put it in opposite orders, each by more than any stated margin, and it's otherwise too close to tell if one is within that margin. Signs are counted likewise. A percentage is null where the mean size is within the margin. Agreement between methods doesn't show that they're right.", "quantities": [{"quantity": "the barrier for one neutral atom to pass through, from where it lands on the upper face (0 where it falls into the opening; a low one can hide a deep trap, as it leaves out the energy to get away), in eV", "methods_and_checks": ["Plane-wave PAW DFT in our DFT code, on a neutral, free-standing sheet. r²SCAN+rVV10 (in TaS₂ and NbS₂, rev-vdW-DF2) relaxed the minima and paths, which the learned potential PET-MAD-S 1.6 proposed, and the other functionals are single points at its structures. The barriers are unchecked, as we found no measured one for a metal's passage through a known opening. Against related measurements, mostly on supported sheets or bulk crystals, r²SCAN+rVV10 missed two of our marks. Taking a top under the free atom's energy plus 0.3 eV as passable, it gave 4 of 5 reported outcomes (3 of them inferred with DFT's help), but not the only one that was blocked, Au at bilayer silica. For K on graphene it gave a binding 46% (0.46 eV) stronger, and a height just over 7% lower, than those on graphite, against marks of 25% and 7%. It met our marks on 6 bond lengths in graphene's holes (1.2% off on average; 4 are EXAFS fits of N-doped carbon powders) and on adatoms' sites and magnetism (5 of 6 right, but not Co's site). The search can miss a lower path or minimum. A second one, with other random starts and twice the effort, moved 5 of 58 random cases' barriers by over 0.1 eV: one down by 0.4 eV (53%), and four up by 8 to 14%. Another learned potential led DFT to a barrier over 0.1 eV lower in 2 of 27 (by 4 to 5%), and to such a deeper minimum in 1 of 28 (by 7% of its binding). Cells about twice as large moved 10 barriers by 0.05 eV on average (1.5% of their mean, but 45% of the smallest), and their binding energies by up to 7%, though the cases that depend most on the k-mesh weren't among them. In 4 cases VASP, on the same structures, differed by up to 0.02 eV in the barrier (at most 8%) and up to 0.13 eV in the binding energy (29% of that one)."], "members": [{"member": "graphene", "note": "In r²SCAN+rVV10 the cell's moment is 6 μB at the upper landing and 2 at the top, so the barrier assumes that the spin changes freely on the way.", "r²SCAN+rVV10": 7.92, "HSE06+rVV10": 8.75, "rev-vdW-DF2": 7.14, "RPBE": 7.08}, {"member": "hexagonal bilayer SiO₂", "r²SCAN+rVV10": 0.63, "HSE06+rVV10": 0.65, "rev-vdW-DF2": 0.62, "RPBE": 1.02}, {"member": "monolayer 1H-MoSe₂", "note": "In r²SCAN+rVV10 the cell's moment is 6 μB at the upper landing and 2 at the top, so the barrier assumes that the spin changes freely on the way.", "r²SCAN+rVV10": 1.87, "HSE06+rVV10": 2.35, "rev-vdW-DF2": 1.15, "RPBE": 1.5}, {"member": "monolayer 1H-MoS₂", "note": "In r²SCAN+rVV10 the cell's moment is 6 μB at the upper landing and 0 at the top, so the barrier assumes that the spin changes freely on the way.", "r²SCAN+rVV10": 3.08, "HSE06+rVV10": 3.61, "rev-vdW-DF2": 2.16, "RPBE": 2.63}, {"member": "monolayer 1H-MoTe₂", "note": "A trap lies on the path, out of which the atom has to climb about 2.5 eV in r²SCAN+rVV10, more than the barrier from above. In r²SCAN+rVV10 the cell's moment is 6 μB at the upper landing and 4 at the top, so the barrier assumes that the spin changes freely on the way. The top is a crossing of two electronic states, and not a smooth saddle. Other functionals would put that crossing elsewhere, so their single points there are probably too low.", "r²SCAN+rVV10": 1.51, "HSE06+rVV10": 1.4, "rev-vdW-DF2": 1.26, "RPBE": 1.48}, {"member": "monolayer 1H-NbS₂", "note": "In rev-vdW-DF2 the cell's moment is 2 μB at the upper landing and 0 at the top, so the barrier assumes that the spin changes freely on the way.", "rev-vdW-DF2": 2.71, "r²SCAN+rVV10": 3.55, "RPBE": 2.86}, {"member": "monolayer 1H-TaS₂", "note": "In rev-vdW-DF2 the cell's moment is 3 μB at the upper landing and 1 at the top, so the barrier assumes that the spin changes freely on the way.", "rev-vdW-DF2": 2.99, "r²SCAN+rVV10": 3.73, "RPBE": 3.15}, {"member": "monolayer 1H-WSe₂", "note": "In r²SCAN+rVV10 the cell's moment is 6 μB at the upper landing and 2 at the top, so the barrier assumes that the spin changes freely on the way.", "r²SCAN+rVV10": 2.48, "HSE06+rVV10": 2.86, "rev-vdW-DF2": 1.99, "RPBE": 2.28}, {"member": "monolayer 1H-WS₂", "note": "In r²SCAN+rVV10 the cell's moment is 6 μB at the upper landing and 0 at the top, so the barrier assumes that the spin changes freely on the way.", "r²SCAN+rVV10": 3.64, "HSE06+rVV10": 4.26, "rev-vdW-DF2": 2.76, "RPBE": 3.31}, {"member": "monolayer 1T-HfSe₂", "note": "The finer k-mesh moved r²SCAN+rVV10's barrier from 2.30 to 2.76 eV, so it probably depends on the cell's size too. On that mesh the guest leaves a band partly filled, which at this coverage costs an energy that a lone atom wouldn't pay.", "r²SCAN+rVV10": 2.76, "HSE06+rVV10": 2.82, "rev-vdW-DF2": 2.35, "RPBE": 2.36}, {"member": "monolayer 1T-HfS₂", "note": "In r²SCAN+rVV10 the cell's moment is 4 μB at the upper landing and 2 at the top, so the barrier assumes that the spin changes freely on the way. The finer k-mesh moved r²SCAN+rVV10's barrier from 3.08 to 3.39 eV, so it probably depends on the cell's size too. On that mesh the guest leaves a band partly filled, which at this coverage costs an energy that a lone atom wouldn't pay.", "r²SCAN+rVV10": 3.39, "HSE06+rVV10": 3.66, "rev-vdW-DF2": 2.77, "RPBE": 2.85}, {"member": "monolayer 1T-PtSe₂", "note": "A trap lies on the path, out of which the atom has to climb about 1.2 eV in r²SCAN+rVV10, more than the barrier from above. In r²SCAN+rVV10 the cell's moment is 6 μB at the upper landing and 2 at the top, so the barrier assumes that the spin changes freely on the way. The finer k-mesh moved r²SCAN+rVV10's barrier from 0.46 to 0.65 eV, so it probably depends on the cell's size too.", "r²SCAN+rVV10": 0.65, "HSE06+rVV10": 1.19, "rev-vdW-DF2": 0.12, "RPBE": 0.22}, {"member": "monolayer 1T-PtS₂", "note": "A trap lies on the path, out of which the atom has to climb about 2.2 eV in r²SCAN+rVV10, more than the barrier from above. In r²SCAN+rVV10 the cell's moment is 6 μB at the upper landing and 2 at the top, so the barrier assumes that the spin changes freely on the way.", "r²SCAN+rVV10": 1.58, "HSE06+rVV10": 2.09, "rev-vdW-DF2": 1.05, "RPBE": 1.36}, {"member": "monolayer 1T-SnS₂", "note": "In r²SCAN+rVV10 the cell's moment is 4 μB at the upper landing and 2 at the top, so the barrier assumes that the spin changes freely on the way.", "r²SCAN+rVV10": 2.77, "HSE06+rVV10": 2.82, "rev-vdW-DF2": 2.41, "RPBE": 2.39}, {"member": "monolayer 1T-TiS₂", "note": "In r²SCAN+rVV10 the cell's moment is 5 μB at the upper landing and 2 at the top, so the barrier assumes that the spin changes freely on the way.", "r²SCAN+rVV10": 2.22, "HSE06+rVV10": 2.13, "rev-vdW-DF2": 1.82, "RPBE": 1.84}, {"member": "monolayer 1T-ZrS₂", "note": "In r²SCAN+rVV10 the cell's moment is 4 μB at the upper landing and 2 at the top, so the barrier assumes that the spin changes freely on the way. The finer k-mesh moved r²SCAN+rVV10's barrier from 2.81 to 3.16 eV, so it probably depends on the cell's size too. On that mesh the guest leaves a band partly filled, which at this coverage costs an energy that a lone atom wouldn't pay.", "r²SCAN+rVV10": 3.16, "HSE06+rVV10": 3.36, "rev-vdW-DF2": 2.63, "RPBE": 2.55}, {"member": "monolayer GaS", "r²SCAN+rVV10": 1.12, "HSE06+rVV10": 1.27, "rev-vdW-DF2": 0.92, "RPBE": 1.09}, {"member": "monolayer GaSe", "note": "A trap lies on the path, out of which the atom has to climb about 1.0 eV in r²SCAN+rVV10, more than the barrier from above.", "r²SCAN+rVV10": 0.66, "HSE06+rVV10": 0.75, "rev-vdW-DF2": 0.52, "RPBE": 0.65}, {"member": "monolayer InSe", "note": "The top is a crossing of two electronic states, and not a smooth saddle. Other functionals would put that crossing elsewhere, so their single points there are probably too low.", "r²SCAN+rVV10": 0.7, "HSE06+rVV10": 0.69, "rev-vdW-DF2": 0.67, "RPBE": 0.8}, {"member": "monolayer h-BN", "note": "In r²SCAN+rVV10 the cell's moment is 6 μB at the upper landing and 4 at the top, so the barrier assumes that the spin changes freely on the way.", "r²SCAN+rVV10": 6.04, "HSE06+rVV10": 6.55, "rev-vdW-DF2": 5.63, "RPBE": 5.64}], "agreement": {"margin": 0.1, "all methods": {"on_each_member's_sign": {"agree": 20, "disagree": 0}, "on_each_pair's_order": {"agree": 165, "disagree": 10, "too_close_to_tell": 15}}, "rev-vdW-DF2 against r²SCAN+rVV10": {"on_each_member's_sign": {"agree": 20, "disagree": 0}, "on_each_pair's_order": {"agree": 172, "disagree": 3, "too_close_to_tell": 15}, "mean_difference": -0.49, "mean_absolute_difference_as_percent_of_the_mean_size": 18.3, "mean_absolute_difference_in_changes_between_members_as_percent_of_their_mean_size": 16.2}, "RPBE against r²SCAN+rVV10": {"on_each_member's_sign": {"agree": 20, "disagree": 0}, "on_each_pair's_order": {"agree": 175, "disagree": 0, "too_close_to_tell": 15}, "mean_difference": -0.32, "mean_absolute_difference_as_percent_of_the_mean_size": 13.8, "mean_absolute_difference_in_changes_between_members_as_percent_of_their_mean_size": 16.6}, "HSE06+rVV10 against r²SCAN+rVV10": {"on_each_member's_sign": {"agree": 18, "disagree": 0}, "on_each_pair's_order": {"agree": 138, "disagree": 1, "too_close_to_tell": 14}, "mean_difference": 0.279, "mean_absolute_difference_as_percent_of_the_mean_size": 11.8, "mean_absolute_difference_in_changes_between_members_as_percent_of_their_mean_size": 15.9}}}, {"quantity": "the atom's binding energy in the deepest minimum that was found at the opening with the sheet's atoms in their places, from the free atom (positive where it binds), in eV", "methods_and_checks": ["Plane-wave PAW DFT in our DFT code, on a neutral, free-standing sheet. r²SCAN+rVV10 (in TaS₂ and NbS₂, rev-vdW-DF2) relaxed the minima and paths, which the learned potential PET-MAD-S 1.6 proposed, and the other functionals are single points at its structures. The barriers are unchecked, as we found no measured one for a metal's passage through a known opening. Against related measurements, mostly on supported sheets or bulk crystals, r²SCAN+rVV10 missed two of our marks. Taking a top under the free atom's energy plus 0.3 eV as passable, it gave 4 of 5 reported outcomes (3 of them inferred with DFT's help), but not the only one that was blocked, Au at bilayer silica. For K on graphene it gave a binding 46% (0.46 eV) stronger, and a height just over 7% lower, than those on graphite, against marks of 25% and 7%. It met our marks on 6 bond lengths in graphene's holes (1.2% off on average; 4 are EXAFS fits of N-doped carbon powders) and on adatoms' sites and magnetism (5 of 6 right, but not Co's site). The search can miss a lower path or minimum. A second one, with other random starts and twice the effort, moved 5 of 58 random cases' barriers by over 0.1 eV: one down by 0.4 eV (53%), and four up by 8 to 14%. Another learned potential led DFT to a barrier over 0.1 eV lower in 2 of 27 (by 4 to 5%), and to such a deeper minimum in 1 of 28 (by 7% of its binding). Cells about twice as large moved 10 barriers by 0.05 eV on average (1.5% of their mean, but 45% of the smallest), and their binding energies by up to 7%, though the cases that depend most on the k-mesh weren't among them. In 4 cases VASP, on the same structures, differed by up to 0.02 eV in the barrier (at most 8%) and up to 0.13 eV in the binding energy (29% of that one)."], "members": [{"member": "graphene", "r²SCAN+rVV10": 0.42, "HSE06+rVV10": 0.25, "rev-vdW-DF2": 0.41, "RPBE": -0.05}, {"member": "hexagonal bilayer SiO₂", "r²SCAN+rVV10": 0.17, "HSE06+rVV10": 0.12, "rev-vdW-DF2": 0.15, "RPBE": -0.17}, {"member": "monolayer 1H-MoSe₂", "r²SCAN+rVV10": 1.15, "HSE06+rVV10": 1.03, "rev-vdW-DF2": 1.14, "RPBE": 0.64}, {"member": "monolayer 1H-MoS₂", "r²SCAN+rVV10": 1.37, "HSE06+rVV10": 1.21, "rev-vdW-DF2": 1.38, "RPBE": 0.83}, {"member": "monolayer 1H-MoTe₂", "note": "The top is a crossing of two electronic states, and not a smooth saddle. Other functionals would put that crossing elsewhere, so their single points there are probably too low.", "r²SCAN+rVV10": 2.14, "HSE06+rVV10": 1.83, "rev-vdW-DF2": 2.73, "RPBE": 1.88}, {"member": "monolayer 1H-NbS₂", "rev-vdW-DF2": 4.03, "r²SCAN+rVV10": 3.41, "RPBE": 3.27}, {"member": "monolayer 1H-TaS₂", "rev-vdW-DF2": 3.63, "r²SCAN+rVV10": 3.07, "RPBE": 2.88}, {"member": "monolayer 1H-WSe₂", "r²SCAN+rVV10": 0.89, "HSE06+rVV10": 0.75, "rev-vdW-DF2": 0.89, "RPBE": 0.41}, {"member": "monolayer 1H-WS₂", "r²SCAN+rVV10": 1.04, "HSE06+rVV10": 0.83, "rev-vdW-DF2": 1.08, "RPBE": 0.54}, {"member": "monolayer 1T-HfSe₂", "note": "The finer k-mesh moved r²SCAN+rVV10's barrier from 2.30 to 2.76 eV, so it probably depends on the cell's size too. On that mesh the guest leaves a band partly filled, which at this coverage costs an energy that a lone atom wouldn't pay.", "r²SCAN+rVV10": 2.18, "HSE06+rVV10": 2.04, "rev-vdW-DF2": 2.43, "RPBE": 1.89}, {"member": "monolayer 1T-HfS₂", "note": "The finer k-mesh moved r²SCAN+rVV10's barrier from 3.08 to 3.39 eV, so it probably depends on the cell's size too. On that mesh the guest leaves a band partly filled, which at this coverage costs an energy that a lone atom wouldn't pay.", "r²SCAN+rVV10": 2.39, "HSE06+rVV10": 2.18, "rev-vdW-DF2": 2.65, "RPBE": 2.07}, {"member": "monolayer 1T-PtSe₂", "note": "In its deepest minimum the guest has taken the site of one Pt, which it has pushed 1.9 Å away. That minimum still counts, as that atom keeps at least half of its bonds. The finer k-mesh moved r²SCAN+rVV10's barrier from 0.46 to 0.65 eV, so it probably depends on the cell's size too.", "r²SCAN+rVV10": 2.48, "HSE06+rVV10": 1.88, "rev-vdW-DF2": 2.76, "RPBE": 2.28}, {"member": "monolayer 1T-PtS₂", "note": "In its deepest minimum the guest has taken the site of one Pt, which it has pushed 1.8 Å away. That minimum still counts, as that atom keeps at least half of its bonds.", "r²SCAN+rVV10": 2.74, "HSE06+rVV10": 2.08, "rev-vdW-DF2": 3.02, "RPBE": 2.49}, {"member": "monolayer 1T-SnS₂", "r²SCAN+rVV10": 3.2, "HSE06+rVV10": 2.8, "rev-vdW-DF2": 3.6, "RPBE": 2.92}, {"member": "monolayer 1T-TiS₂", "r²SCAN+rVV10": 3.27, "HSE06+rVV10": 2.73, "rev-vdW-DF2": 3.47, "RPBE": 2.9}, {"member": "monolayer 1T-ZrS₂", "note": "The finer k-mesh moved r²SCAN+rVV10's barrier from 2.81 to 3.16 eV, so it probably depends on the cell's size too. On that mesh the guest leaves a band partly filled, which at this coverage costs an energy that a lone atom wouldn't pay.", "r²SCAN+rVV10": 2.77, "HSE06+rVV10": 2.5, "rev-vdW-DF2": 3.01, "RPBE": 2.47}, {"member": "monolayer GaS", "r²SCAN+rVV10": 0.9, "HSE06+rVV10": 0.55, "rev-vdW-DF2": 1.29, "RPBE": 0.65}, {"member": "monolayer GaSe", "r²SCAN+rVV10": 1.25, "HSE06+rVV10": 0.94, "rev-vdW-DF2": 1.6, "RPBE": 0.99}, {"member": "monolayer InSe", "note": "The top is a crossing of two electronic states, and not a smooth saddle. Other functionals would put that crossing elsewhere, so their single points there are probably too low.", "r²SCAN+rVV10": 1.57, "HSE06+rVV10": 1.42, "rev-vdW-DF2": 1.74, "RPBE": 1.11}, {"member": "monolayer h-BN", "r²SCAN+rVV10": 0.26, "HSE06+rVV10": 0.19, "rev-vdW-DF2": 0.24, "RPBE": -0.13}], "agreement": {"margin": 0.1, "all methods": {"on_each_member's_sign": {"agree": 17, "too_close_to_tell": 1}, "on_each_pair's_order": {"agree": 169, "disagree": 8, "too_close_to_tell": 13}}, "rev-vdW-DF2 against r²SCAN+rVV10": {"on_each_member's_sign": {"agree": 20, "disagree": 0}, "on_each_pair's_order": {"agree": 174, "disagree": 4, "too_close_to_tell": 12}, "mean_difference": 0.229, "mean_absolute_difference_as_percent_of_the_mean_size": 12.8, "mean_absolute_difference_in_changes_between_members_as_percent_of_their_mean_size": 19.5}, "RPBE against r²SCAN+rVV10": {"on_each_member's_sign": {"agree": 17, "too_close_to_tell": 1}, "on_each_pair's_order": {"agree": 176, "too_close_to_tell": 12}, "mean_difference": -0.34, "mean_absolute_difference_as_percent_of_the_mean_size": 18.5, "mean_absolute_difference_in_changes_between_members_as_percent_of_their_mean_size": 11.1}, "HSE06+rVV10 against r²SCAN+rVV10": {"on_each_member's_sign": {"agree": 18, "disagree": 0}, "on_each_pair's_order": {"agree": 140, "disagree": 1, "too_close_to_tell": 12}, "mean_difference": -0.27, "mean_absolute_difference_as_percent_of_the_mean_size": 16.1, "mean_absolute_difference_in_changes_between_members_as_percent_of_their_mean_size": 17.1}}}]}